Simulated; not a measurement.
{"material": "amorphous SiO₂/largely crystalline HfO₂ with an oxide layer of 75% Ti and 25% W", "family": "dipole layers between amorphous silica and largely crystalline hafnia", "design": {"dopant": "W", "codopant": "Ti", "share": 75}, "added_cations_1e14_per_cm2": {"Ti": 5.44, "W": 1.81}, "method": "Learned potentials made this structure. NEP89 quenched the two films, and PET-MAD relaxed them, and then, with every mass set to 25 u, melted the middle of the stack at 5000 K, held it at 3200 K for 4.5 ps, cooled it to 1400 K in 9 ps and then to 100 K, and relaxed it. r²SCAN at 500 eV (PAW, Γ point, dipole correction) then relaxed it for up to 12 steps, towards 0.12 eV/Å. Atoms tagged 0 stayed where the potentials put them, and those tagged 2 moved as one body. The undoped stacks' and crystalline oxides' values were calculated beforehand in the DFT code, with the same PAW files. A threshold shift is the vacuum step of a blank, which is the same stack with a layer of HfO₂, less this stack's.", "check_against_measurements": "This method missed its check: for six elements, differences between mean shifts were 0.32 V off, where 0.25 was allowed and predicting no change gives 0.44. That supports a large change's direction, and not its size. The other quantities are unchecked. Measured with Ti alone, in other stacks: about +0.25 V for 1 nm of its oxide (Maeng et al., Applied Physics Letters 96, 082905, 2010). No measured shift was compared for W.", "limits": "There is no silicon channel, gate metal or fixed charge, and the layer was put at the interface by hand. The potentials have no explicit long-range electrostatics. PET-MAD's energies favour large dipoles more than r²SCAN's do, so it probably exaggerates differences between layers. The slab's free faces can set its gap. The melt's height is fixed by an assumed volume for each oxide, which the added thickness mostly repeats.", "note": "This is one small glass. Its step scatters from glass to glass by 0.6 to 1.2 V, depending on the layer, so only the mean of many is a prediction. A state's shares are as the DFT code divides it among the atoms, and another division would give other shares.", "zero_of_the_shifts": "The blank only adds HfO₂ to HfO₂, which should shift nothing, yet its vacuum step lies 0.26 ± 0.05 V from that of the stack with no layer, for an unknown cause. So the zero of these shifts is unsure by about that much, and those from the blank were mostly more negative than the measured ones. This layer's mean shift is negative from the blank and positive from the stack with no layer, so the calculation doesn't show which way it moves a threshold.", "threshold_shift_of_all_cells_V": {"mean": -0.244, "standard_error": 0.078, "cells": 125, "mean_from_the_stack_with_no_layer": 0.011}, "r2SCAN": {"vacuum_step_hafnia_less_silica_eV": -1.85, "slab_gap_eV": 2.341, "highest_filled_state_shares": {"O": 0.93, "Si": 0.07, "Hf": 0.0, "Ti": 0.0, "W": 0.0}, "lowest_empty_state_shares": {"O": 0.31, "Si": 0.0, "Hf": 0.03, "Ti": 0.28, "W": 0.38}, "threshold_shift_V": 0.262, "largest_force_left_eV_per_angstrom": 0.073, "dopants": {"Ti": {"effective_coordination_number": 4.47, "oxygen_bond_angstrom": 1.862, "share_of_its_oxygens_on_Si": 0.26, "share_of_its_oxygens_on_Hf": 0.48}, "W": {"effective_coordination_number": 4.24, "oxygen_bond_angstrom": 1.812, "share_of_its_oxygens_on_Si": 0.0, "share_of_its_oxygens_on_Hf": 0.56}}, "Si_O_Si_bridges": 43, "oxygens_on_one_Si": 9, "O_O_bonds": 0}, "structure_from_the_learned_potentials": {"cell_angstrom": [10.5, 10.5, 29.0], "elements": "O Si O O Si O O O O O O O Si Si O O Si Si O O Si O O O O O O Si Si O Si Si O Si Si Si O Si O O O Si Si O O O O O Si Si O O Si Si O O O O O O Si O O O O Si O O O O Si O O O O Hf O O Hf O O O O O O O Hf O O O O O O Hf O O O O Hf O O O Hf Hf O O Hf Hf O O O O O O O O Hf O Hf O Hf Hf O Hf O Hf O Hf O Hf Hf O Hf O O Hf O Hf Hf O O Hf O Hf Ti Ti O O O Ti W O O Ti Ti O O O O O O Ti O O O W O O O O", "tags": "11101010001001110000010010011111101100010101111100010010000101001011001012222211221111222121212211221211112221111112122212222121211121212221121111111111111111111111111111", "positions_angstrom": [[0.202, 4.168, 12.645], [2.375, 8.484, 11.878], [8.281, 4.192, 11.67], [10.174, 3.996, 5.114], [5.797, 1.637, 11.647], [6.128, 1.006, 5.592], [5.572, 1.548, 10.034], [4.032, 7.667, 8.215], [0.287, 7.834, 7.43], [8.171, 8.088, 7.779], [5.01, 0.463, 12.417], [9.475, 1.37, 5.505], [5.433, 10.312, 6.486], [2.506, 3.657, 8.966], [9.837, 8.428, 9.772], [9.092, 10.217, 11.414], [9.619, 8.668, 8.18], [2.504, 10.096, 6.748], [2.319, 4.42, 5.492], [2.261, 8.677, 5.946], [0.765, 8.012, 5.885], [6.868, 7.083, 9.858], [1.303, 0.606, 6.375], [10.314, 9.224, 5.274], [6.278, 5.959, 12.209], [5.412, 8.695, 6.168], [7.575, 3.194, 5.416], [0.084, 4.832, 14.165], [4.827, 9.448, 12.972], [2.032, 7.067, 9.413], [5.803, 7.032, 11.098], [8.626, 1.152, 10.965], [10.193, 4.332, 9.801], [4.936, 7.294, 6.911], [2.831, 6.173, 10.547], [9.816, 3.779, 11.32], [6.409, 2.52, 7.718], [6.594, 1.3, 8.779], [6.242, 6.45, 7.358], [1.788, 2.334, 8.843], [8.523, 5.543, 8.338], [9.878, 8.836, 11.364], [10.264, 0.127, 6.159], [8.064, 1.174, 9.426], [9.845, 2.169, 11.168], [5.214, 9.413, 14.554], [4.435, 6.386, 10.502], [5.605, 8.418, 11.948], [9.132, 2.937, 5.822], [0.816, 5.0, 5.746], [6.099, 10.469, 7.969], [3.251, 8.946, 10.566], [6.217, 2.586, 6.093], [9.75, 4.507, 8.212], [9.299, 5.797, 14.094], [9.269, 3.171, 7.426], [0.504, 5.069, 7.344], [4.152, 6.164, 6.035], [0.719, 6.55, 5.182], [3.241, 9.082, 13.08], [3.755, 4.588, 6.265], [2.316, 6.838, 11.937], [2.544, 9.824, 8.34], [3.454, 4.271, 7.829], [0.916, 9.111, 11.795], [7.463, 6.754, 8.351], [5.466, 3.134, 12.189], [7.387, 1.499, 11.948], [3.888, 0.28, 6.345], [4.923, 3.544, 5.766], [2.909, 8.425, 9.077], [9.679, 10.195, 7.622], [3.961, 0.604, 20.139], [2.749, 2.405, 21.866], [0.023, 2.397, 22.061], [4.153, 7.646, 22.356], [2.781, 0.648, 23.817], [8.033, 0.649, 23.817], [8.1, 2.467, 19.688], [3.97, 9.291, 18.196], [0.017, 5.893, 22.065], [8.027, 4.148, 23.832], [3.882, 4.208, 20.243], [6.276, 6.247, 19.114], [3.857, 5.874, 18.163], [2.375, 4.011, 16.534], [9.4, 4.144, 22.356], [2.777, 4.145, 23.827], [0.342, 0.642, 23.876], [1.43, 5.697, 14.461], [2.74, 5.891, 21.869], [3.852, 7.601, 20.176], [7.99, 5.891, 21.871], [8.145, 5.744, 19.752], [8.0, 2.407, 21.871], [0.024, 9.392, 22.057], [6.807, 0.84, 19.655], [1.446, 4.092, 19.345], [1.491, 2.396, 23.449], [8.03, 7.644, 23.822], [1.319, 7.587, 19.702], [5.588, 7.651, 23.886], [2.666, 6.034, 15.898], [10.463, 0.575, 18.33], [1.496, 1.944, 17.618], [9.227, 4.132, 20.332], [4.153, 4.148, 22.356], [6.742, 2.399, 23.453], [5.27, 9.396, 22.064], [4.385, 5.953, 14.876], [9.278, 0.676, 20.145], [7.195, 7.222, 14.7], [8.876, 7.619, 20.182], [4.031, 2.482, 18.361], [6.132, 4.848, 16.866], [0.338, 7.645, 23.881], [5.242, 4.252, 18.624], [5.593, 0.648, 23.879], [9.405, 7.642, 22.353], [5.586, 4.148, 23.885], [7.948, 9.506, 19.805], [4.159, 0.649, 22.352], [2.778, 7.644, 23.824], [6.737, 5.897, 23.456], [5.274, 2.4, 22.063], [5.192, 0.652, 18.445], [5.266, 5.899, 22.07], [2.466, 9.336, 19.636], [2.748, 9.395, 21.868], [2.448, 5.897, 19.635], [10.414, 7.687, 17.828], [6.511, 10.258, 16.931], [1.49, 9.392, 23.448], [7.173, 1.749, 14.963], [8.0, 9.395, 21.869], [2.542, 2.393, 19.742], [0.336, 4.143, 23.882], [9.41, 0.644, 22.351], [6.74, 9.396, 23.45], [4.504, 2.898, 15.53], [1.308, 6.117, 17.539], [1.486, 5.892, 23.453], [6.186, 8.889, 19.272], [0.289, 4.135, 17.495], [6.217, 3.168, 15.864], [6.002, 6.176, 15.517], [9.906, 7.791, 15.944], [9.546, 2.601, 18.268], [2.878, 8.095, 15.893], [4.273, 9.101, 16.14], [7.802, 0.259, 15.75], [9.339, 0.726, 16.489], [2.538, 4.602, 10.27], [8.928, 7.546, 14.323], [5.097, 7.572, 18.673], [1.162, 9.437, 17.991], [6.387, 2.46, 17.634], [3.868, 0.582, 16.565], [9.244, 7.888, 12.488], [9.396, 5.734, 18.142], [5.398, 7.635, 16.772], [6.781, 4.338, 12.661], [8.253, 9.598, 14.538], [6.754, 4.44, 14.522], [6.783, 3.981, 19.825], [2.859, 2.163, 16.216], [9.156, 9.366, 18.246], [1.416, 0.675, 19.858], [1.99, 1.735, 14.839], [10.343, 3.961, 15.554]]}, "structure_after_r2SCAN": {"cell_angstrom": [10.5, 10.5, 29.0], "elements": "O Si O O Si O O O O O O O Si Si O O Si Si O O Si O O O O O O Si Si O Si Si O Si Si Si O Si O O O Si Si O O O O O Si Si O O Si Si O O O O O O Si O O O O Si O O O O Si O O O O Hf O O Hf O O O O O O O Hf O O O O O O Hf O O O O Hf O O O Hf Hf O O Hf Hf O O O O O O O O Hf O Hf O Hf Hf O Hf O Hf O Hf O Hf Hf O Hf O O Hf O Hf Hf O O Hf O Hf Ti Ti O O O Ti W O O Ti Ti O O O O O O Ti O O O W O O O O", "tags": "11101010001001110000010010011111101100010101111100010010000101001011001012222211221111222121212211221211112221111112122212222121211121212221121111111111111111111111111111", "positions_angstrom": [[0.377, 3.94, 12.465], [2.404, 8.572, 11.859], [8.402, 4.138, 11.486], [10.174, 3.996, 5.114], [5.801, 1.64, 11.604], [6.128, 1.006, 5.592], [5.561, 1.544, 10.008], [4.032, 7.667, 8.215], [0.287, 7.834, 7.43], [8.171, 8.088, 7.779], [5.068, 0.459, 12.396], [9.475, 1.37, 5.505], [5.433, 10.312, 6.486], [2.6, 3.637, 9.029], [9.895, 8.459, 9.753], [8.983, 10.102, 11.466], [9.619, 8.668, 8.18], [2.504, 10.096, 6.748], [2.319, 4.42, 5.492], [2.261, 8.677, 5.946], [0.765, 8.012, 5.885], [6.884, 7.059, 9.842], [1.303, 0.606, 6.375], [10.314, 9.224, 5.274], [6.361, 5.917, 12.153], [5.412, 8.695, 6.168], [7.575, 3.194, 5.416], [0.326, 4.572, 13.979], [4.916, 9.42, 12.866], [2.032, 7.106, 9.426], [5.826, 6.987, 11.065], [8.614, 1.053, 10.944], [10.299, 4.236, 9.723], [4.936, 7.294, 6.911], [2.819, 6.212, 10.562], [9.92, 3.625, 11.193], [6.409, 2.52, 7.718], [6.594, 1.3, 8.779], [6.242, 6.45, 7.358], [2.036, 2.235, 9.019], [8.523, 5.543, 8.338], [9.952, 8.829, 11.336], [10.264, 0.127, 6.159], [8.054, 1.094, 9.414], [9.88, 2.016, 11.071], [5.451, 9.222, 14.377], [4.433, 6.368, 10.525], [5.663, 8.411, 11.826], [9.132, 2.937, 5.822], [0.816, 5.0, 5.746], [6.099, 10.469, 7.969], [3.298, 8.98, 10.55], [6.217, 2.586, 6.093], [9.75, 4.507, 8.212], [9.557, 5.558, 13.957], [9.269, 3.171, 7.426], [0.504, 5.069, 7.344], [4.152, 6.164, 6.035], [0.719, 6.55, 5.182], [3.32, 9.124, 13.053], [3.755, 4.588, 6.265], [2.308, 6.927, 11.934], [2.544, 9.824, 8.34], [3.454, 4.271, 7.829], [0.962, 9.254, 11.766], [7.463, 6.754, 8.351], [5.462, 3.146, 12.095], [7.401, 1.548, 11.904], [3.888, 0.28, 6.345], [4.923, 3.544, 5.766], [2.924, 8.443, 9.073], [9.679, 10.195, 7.622], [4.262, 0.294, 19.795], [3.054, 2.11, 21.501], [0.328, 2.102, 21.696], [4.458, 7.352, 21.991], [3.086, 0.353, 23.452], [8.338, 0.354, 23.452], [8.353, 2.196, 19.292], [4.232, 9.002, 17.872], [0.322, 5.598, 21.7], [8.332, 3.853, 23.467], [4.18, 3.931, 19.888], [6.577, 6.012, 18.812], [4.164, 5.591, 17.815], [2.705, 3.718, 16.27], [9.705, 3.849, 21.991], [3.082, 3.85, 23.462], [0.647, 0.347, 23.511], [1.699, 5.385, 14.25], [3.045, 5.596, 21.504], [4.149, 7.307, 19.83], [8.295, 5.596, 21.506], [8.431, 5.452, 19.414], [8.305, 2.112, 21.506], [0.329, 9.097, 21.692], [7.087, 0.565, 19.395], [1.757, 3.771, 19.028], [1.796, 2.101, 23.083], [8.335, 7.35, 23.456], [1.607, 7.286, 19.444], [5.893, 7.356, 23.521], [2.96, 5.741, 15.653], [10.799, 0.295, 18.023], [1.921, 1.585, 17.351], [9.525, 3.838, 19.956], [4.458, 3.853, 21.991], [7.047, 2.104, 23.088], [5.574, 9.101, 21.699], [4.649, 5.654, 14.602], [9.56, 0.406, 19.793], [7.468, 7.035, 14.54], [9.221, 7.34, 19.752], [4.427, 2.182, 18.048], [6.502, 4.628, 16.607], [0.643, 7.35, 23.516], [5.572, 3.985, 18.33], [5.898, 0.353, 23.514], [9.71, 7.348, 21.988], [5.891, 3.853, 23.52], [8.231, 9.254, 19.448], [4.464, 0.355, 21.987], [3.083, 7.35, 23.458], [7.042, 5.602, 23.091], [5.579, 2.105, 21.698], [5.53, 0.304, 18.139], [5.571, 5.604, 21.705], [2.752, 9.042, 19.333], [3.052, 9.1, 21.503], [2.741, 5.594, 19.283], [10.673, 7.412, 17.651], [7.011, 10.107, 16.687], [1.795, 9.097, 23.083], [7.69, 1.602, 14.748], [8.304, 9.1, 21.504], [2.874, 2.077, 19.376], [0.641, 3.848, 23.517], [9.715, 0.349, 21.986], [7.045, 9.102, 23.085], [4.94, 2.628, 15.327], [1.601, 5.829, 17.317], [1.791, 5.597, 23.087], [6.455, 8.687, 18.882], [0.546, 3.877, 17.238], [6.653, 2.949, 15.63], [6.276, 5.917, 15.225], [10.2, 7.548, 15.75], [9.877, 2.285, 17.934], [3.04, 7.792, 15.618], [4.428, 8.804, 15.861], [8.281, 0.064, 15.481], [9.904, 0.414, 16.103], [2.534, 4.646, 10.283], [9.216, 7.31, 14.172], [5.383, 7.3, 18.334], [1.457, 9.116, 17.727], [6.866, 2.28, 17.438], [4.224, 0.298, 16.28], [9.496, 7.686, 12.354], [9.662, 5.415, 17.792], [5.62, 7.387, 16.462], [6.888, 4.252, 12.446], [8.537, 9.366, 14.257], [7.061, 4.245, 14.282], [7.072, 3.751, 19.58], [3.25, 1.909, 15.952], [9.446, 9.138, 17.904], [1.719, 0.382, 19.58], [2.421, 1.493, 14.545], [10.606, 3.647, 15.32]]}, "run_times": ["melt and quench of 2 cells with the learned potential PET-MAD, 64 runs (170 atoms): 3,708 to 6,446 s each on 4 vCPUs (AMD EPYC).", "r²SCAN relaxation, 128 runs (170 atoms): 111 to 1,023 s each on 16 vCPUs (AMD EPYC, Intel Xeon).", "HSE06 single point, 4 runs (170 atoms): 633 to 946 s each on 16 vCPUs (AMD EPYC, Intel Xeon)."]}